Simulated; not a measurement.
{"formula": "LaPdPtGa", "space_group": "P-6m2", "property": "electric field gradients and quadrupole couplings", "method": {"name": "r²SCAN", "program": "our DFT code", "known_error": "These runs use's own PAW data, which differ from the ground state's."}, "notes": ["The gradients are for atoms at rest. Vzz is the tensor's principal value of largest size. A coupling is the size of eQVzz/h, for the isotope's tabulated quadrupole moment Q (Stone, IAEA, INDC(NDS)-0833, 2021). A site's number counts its element's sites in the structure's order.", "Spin–orbit coupling is left out, which can move the gradients at and beside Pt. In our tests it moved some heavy elements' by next to nothing, and Bi's in Bi₂Se₃ by over half.", "We haven't compared a gradient at Pt with measurement, so the known error doesn't cover it."], "caution": "Some of these results are doubtful; see the notes after them.", "values": {"sites": {"La1": {"Vzz_1e21_V_per_m2": -10.9, "asymmetry": 0.0, "isotope": "139La", "quadrupole_coupling_size_MHz": 54.4, "highest_NQR_line_MHz": 11.6}, "La2": {"Vzz_1e21_V_per_m2": -9.39, "asymmetry": 0.0, "isotope": "139La", "quadrupole_coupling_size_MHz": 46.8, "highest_NQR_line_MHz": 10.0}, "Pd": {"Vzz_1e21_V_per_m2": 5.38, "asymmetry": 0.0, "isotope": "105Pd", "quadrupole_coupling_size_MHz": 85.9, "highest_NQR_line_MHz": 25.8}, "Pt": {"Vzz_1e21_V_per_m2": 24.2, "asymmetry": 0.0, "Vzz_axis": "along c"}, "Ga": {"Vzz_1e21_V_per_m2": 9.65, "asymmetry": 0.0, "isotope": "69Ga", "quadrupole_coupling_size_MHz": 39.9, "highest_NQR_line_MHz": 19.9}}}, "structure": {"cell": {"a": 4.411, "c": 9.797}, "sites": [["La", "1a", 0, 0, 0], ["La", "1d", "1/3", "2/3", 0.5], ["Pd", "2g", 0, 0, 0.3247], ["Pt", "2h", "1/3", "2/3", 0.1902], ["Ga", "2i", "2/3", "1/3", 0.2446]], "relaxed_in": "r²SCAN", "starting_structure": "a calculated one from the Open Quantum Materials Database"}, "ground_state": {"method": "r²SCAN", "program": "our DFT code", "energy_above_hull_meV_per_atom": 37, "magnetic_order": "none"}, "notes_on_the_results": {"notes": ["By Löwdin's projections in our DFT code, Pt's d orbitals hold 9.01 electrons, and dxy + dx²−y² − (dxz + dyz)/2 − dz² is −0.09, with z along the axis of Vzz. These counts move charge from anions to cations, so they compare only between sites with like neighbours, and to about 0.03 electron. A positive imbalance makes Vzz more positive, but uneven p orbitals, which aren't counted, often outweigh it.", "The gradient at Pd and Pt is what is left of large parts that cancel. In our repeats of gradients over 0.3 × 10²¹ V/m² that passed our other checks, our DFT code's and VASP's sizes differed by over a quarter at 3 of 36 sites of Pd.", "At La1, La2, Pd and Ga, a coarser mesh of k-points may change the gradient by up to a quarter, or by 0.04 × 10²¹ V/m² where it is small."]}, "run_times": {"this_property": ["Our DFT code, r²SCAN single point with electric field gradients (8 atoms, 3,249 k-points): 2.4 min on 4 vCPUs (Intel Xeon).", "Our DFT code, r²SCAN single point with electric field gradients on a coarser k-mesh as a check (8 atoms, 1,575 k-points): 99 s on 4 vCPUs (Intel Xeon).", "Our DFT code, r²SCAN single point (8 atoms, 605 k-points): 23 s on 4 vCPUs (AMD EPYC).", "Together these used 18 vCPU-minutes."]}}